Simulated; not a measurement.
{"formula": "GaH2(BH4)", "space_group": "C2/c", "property": "electric field gradients and quadrupole couplings", "method": {"name": "r²SCAN+rVV10", "program": "dft", "known_error": "In our tests on 74 crystals, 83 quadrupole couplings of various elements lay typically 10% from the measured ones, and within 25% four times in five, though small ones can be far off."}, "notes": ["The gradients are for atoms at rest. Vzz is the tensor's principal value of largest size. A coupling is the size of eQVzz/h, for the isotope's tabulated quadrupole moment Q (Stone, IAEA, INDC(NDS)-0833, 2021). A site's number counts its element's sites in the structure's order.", "Our tests had no ²H.", "The remaining notes are on the crystal's structure and ground state.", "The gap in r²SCAN+rVV10 is typically 20 to 30% too narrow, by our tests."], "values": {"sites": {"Ga1": {"Vzz_1e21_V_per_m2": -28.4, "asymmetry": 0.24, "Vzz_axis": "at 21° to the line to its nearest atom, an H", "isotope": "69Ga", "quadrupole_coupling_size_MHz": 117, "highest_NQR_line_MHz": 59.3}, "Ga2": {"Vzz_1e21_V_per_m2": -30.1, "asymmetry": 0.2, "Vzz_axis": "at 20° to the line to its nearest atom, an H", "isotope": "69Ga", "quadrupole_coupling_size_MHz": 124, "highest_NQR_line_MHz": 62.6}, "B1": {"Vzz_1e21_V_per_m2": 1.08, "asymmetry": 0.7, "isotope": "11B", "quadrupole_coupling_size_MHz": 1.06, "highest_NQR_line_MHz": 0.571}, "B2": {"Vzz_1e21_V_per_m2": 1.1, "asymmetry": 0.72, "isotope": "11B", "quadrupole_coupling_size_MHz": 1.08, "highest_NQR_line_MHz": 0.583}, "H1": {"Vzz_1e21_V_per_m2": 1.82, "asymmetry": 0.12, "isotope": "2H", "quadrupole_coupling_size_MHz": 0.126, "highest_NQR_line_MHz": 0.098}, "H2": {"Vzz_1e21_V_per_m2": 1.58, "asymmetry": 0.36, "isotope": "2H", "quadrupole_coupling_size_MHz": 0.109, "highest_NQR_line_MHz": 0.092}, "H3": {"Vzz_1e21_V_per_m2": 1.17, "asymmetry": 0.01, "isotope": "2H", "quadrupole_coupling_size_MHz": 0.081, "highest_NQR_line_MHz": 0.061}, "H4": {"Vzz_1e21_V_per_m2": 1.6, "asymmetry": 0.34, "isotope": "2H", "quadrupole_coupling_size_MHz": 0.111, "highest_NQR_line_MHz": 0.092}, "H5": {"Vzz_1e21_V_per_m2": 1.87, "asymmetry": 0.11, "isotope": "2H", "quadrupole_coupling_size_MHz": 0.13, "highest_NQR_line_MHz": 0.101}, "H6": {"Vzz_1e21_V_per_m2": 1.19, "asymmetry": 0.01, "isotope": "2H", "quadrupole_coupling_size_MHz": 0.083, "highest_NQR_line_MHz": 0.062}, "H7": {"Vzz_1e21_V_per_m2": 1.85, "asymmetry": 0.12, "isotope": "2H", "quadrupole_coupling_size_MHz": 0.128, "highest_NQR_line_MHz": 0.1}, "H8": {"Vzz_1e21_V_per_m2": 1.21, "asymmetry": 0.01, "isotope": "2H", "quadrupole_coupling_size_MHz": 0.084, "highest_NQR_line_MHz": 0.063}, "H9": {"Vzz_1e21_V_per_m2": 1.63, "asymmetry": 0.32, "isotope": "2H", "quadrupole_coupling_size_MHz": 0.113, "highest_NQR_line_MHz": 0.094}}}, "structure": {"cell": {"a": 13.417, "b": 8.726, "c": 9.787, "beta": 125.21}, "sites": [["Ga", "4e", 0, 0.189, 0.25], ["Ga", "8f", 0.1909, 0.384, 0.7859], ["B", "4e", 0, 0.6695, 0.25], ["B", "8f", 0.1524, 0.0667, 0.513], ["H", "8f", 0.0141, 0.2524, 0.6602], ["H", "8f", 0.0762, 0.0121, 0.3715], ["H", "8f", 0.0806, 0.2523, 0.1992], ["H", "8f", 0.0838, 0.4204, 0.8467], ["H", "8f", 0.1273, 0.0136, 0.6034], ["H", "8f", 0.1418, 0.477, 0.6268], ["H", "8f", 0.1596, 0.2048, 0.5223], ["H", "8f", 0.2401, 0.2636, 0.1288], ["H", "8f", 0.2494, 0.0243, 0.536]], "relaxed_in": "r²SCAN+rVV10", "starting_structure": "a calculated one from the Materials Project"}, "ground_state": {"method": "r²SCAN+rVV10", "program": "dft", "energy_above_hull_meV_per_atom": 63, "magnetic_order": "none"}, "notes_on_the_results": {"notes": ["By Löwdin's projections, Ga1's p orbital along the axis of Vzz holds 0.80 electrons, and the two across it 0.36 each on average; Ga2's p orbital along the axis of Vzz holds 0.80 electrons, and the two across it 0.35 each on average. These counts move charge from anions to cations, so they compare only between sites with like neighbours, and to about 0.03 electron. In our tests such counts followed large changes of a gradient, but not always those of about 10%."]}, "run_times": {"this_property": ["r²SCAN+rVV10 single point with electric field gradients (48 atoms, 84 k-points): 16 s on 16 vCPUs (AMD EPYC).", "r²SCAN+rVV10 single point (48 atoms, 84 k-points): 18 s on 16 vCPUs (AMD EPYC).", "Together these used 9.1 vCPU-minutes."]}}